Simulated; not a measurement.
{"material": "amorphous SiO₂/largely crystalline HfO₂ with an oxide layer of Sc", "family": "dipole layers between amorphous silica and largely crystalline hafnia", "design": {"dopant": "Sc", "codopant": null, "share": 50}, "added_cations_1e14_per_cm2": {"Sc": 7.26}, "method": "Learned potentials made this structure. NEP89 quenched the two films, and PET-MAD relaxed them, and then, with every mass set to 25 u, melted the middle of the stack at 5000 K, held it at 3200 K for 4.5 ps, cooled it to 1400 K in 9 ps and then to 100 K, and relaxed it. r²SCAN at 500 eV (PAW, Γ point, dipole correction) then relaxed it for up to 12 steps, towards 0.12 eV/Å. Atoms tagged 0 stayed where the potentials put them, and those tagged 2 moved as one body. The undoped stacks' and crystalline oxides' values were calculated beforehand in the DFT code, with the same PAW files. A threshold shift is the vacuum step of a blank, which is the same stack with a layer of HfO₂, less this stack's.", "check_against_measurements": "This method missed its check: for six elements, differences between mean shifts were 0.32 V off, where 0.25 was allowed and predicting no change gives 0.44. That supports a large change's direction, and not its size. The other quantities are unchecked. Measured with Sc alone, in other stacks: −0.05 V for a whole film of its oxide, with fixed charge taken out (Adachi et al., ECS Transactions 11(4), 157, 2007).", "limits": "There is no silicon channel, gate metal or fixed charge, and the layer was put at the interface by hand. The potentials have no explicit long-range electrostatics. PET-MAD's energies favour large dipoles more than r²SCAN's do, so it probably exaggerates differences between layers. The slab's free faces can set its gap. The melt's height is fixed by an assumed volume for each oxide, which the added thickness mostly repeats.", "note": "This is one small glass. Its step scatters from glass to glass by 0.6 to 1.2 V, depending on the layer, so only the mean of many is a prediction. A state's shares are as the DFT code divides it among the atoms, and another division would give other shares.", "zero_of_the_shifts": "The blank only adds HfO₂ to HfO₂, which should shift nothing, yet its vacuum step lies 0.26 ± 0.05 V from that of the stack with no layer, for an unknown cause. So the zero of these shifts is unsure by about that much, and those from the blank were mostly more negative than the measured ones. This layer's mean shift is negative from the blank and positive from the stack with no layer, so the calculation doesn't show which way it moves a threshold.", "threshold_shift_of_all_cells_V": {"mean": -0.062, "standard_error": 0.065, "cells": 127, "mean_from_the_stack_with_no_layer": 0.209}, "r2SCAN": {"vacuum_step_hafnia_less_silica_eV": -2.587, "slab_gap_eV": 3.543, "highest_filled_state_shares": {"O": 0.93, "Si": 0.01, "Hf": 0.01, "Sc": 0.05}, "lowest_empty_state_shares": {"O": 0.39, "Si": 0.0, "Hf": 0.6, "Sc": 0.0}, "threshold_shift_V": 1.002, "largest_force_left_eV_per_angstrom": 0.107, "dopants": {"Sc": {"effective_coordination_number": 4.97, "oxygen_bond_angstrom": 2.087, "share_of_its_oxygens_on_Si": 0.39, "share_of_its_oxygens_on_Hf": 0.64}}, "Si_O_Si_bridges": 40, "oxygens_on_one_Si": 16, "O_O_bonds": 0}, "structure_from_the_learned_potentials": {"cell_angstrom": [10.5, 10.5, 29.0], "elements": "O O Si O O O O Si O O O Si O O O Si O Si Si O O O O O O O Si O Si Si O O O Si O O Si O Si O Si O O O O Si O O Si O Si O O O O Si O O Si O O Si Si O O Si Si O Si Si O O O Hf O Hf O Hf Hf Hf Hf Hf O O O O O Hf O O O O O O O Hf O Hf O Hf O Hf O O Hf O Hf O Hf O O O Hf O O O O Hf O O O O O Hf O Hf Hf O O O Hf O Hf O O O O Hf O Hf O O O O Sc O O Sc O O Sc O Sc Sc O O O O Sc Sc O Sc O O", "tags": "01110110011110011111010011011001010100000110011000001100011110110000110111122212122222121112121122212221112212111122212212121121121111112222212111111111111111111111", "positions_angstrom": [[8.967, 6.445, 8.455], [10.037, 7.251, 13.207], [0.072, 5.709, 13.283], [5.053, 6.805, 10.003], [9.405, 0.626, 8.341], [9.334, 4.667, 13.029], [9.054, 5.084, 10.533], [9.169, 3.607, 6.586], [5.308, 5.463, 5.627], [0.754, 5.542, 14.753], [0.12, 8.311, 15.55], [9.402, 7.76, 14.625], [5.455, 9.301, 10.954], [7.286, 8.563, 8.219], [1.901, 3.538, 7.868], [0.323, 2.353, 14.42], [8.535, 0.186, 10.789], [2.052, 4.338, 9.259], [9.769, 10.384, 9.771], [2.74, 9.435, 9.904], [4.008, 9.13, 7.708], [3.633, 4.728, 9.415], [6.119, 5.39, 8.06], [0.86, 5.498, 9.128], [1.157, 2.964, 13.16], [6.52, 5.006, 15.064], [3.455, 10.267, 8.703], [5.31, 2.981, 14.285], [2.096, 10.227, 11.189], [6.698, 5.622, 6.508], [3.082, 10.198, 5.546], [0.679, 0.297, 10.509], [2.336, 0.606, 7.879], [7.742, 1.354, 11.565], [7.866, 4.524, 6.161], [1.219, 5.414, 12.194], [9.377, 0.523, 6.714], [7.292, 7.122, 6.152], [1.704, 3.716, 6.265], [3.676, 7.601, 5.412], [1.979, 0.696, 6.285], [5.826, 7.143, 12.569], [8.314, 8.958, 14.385], [3.804, 6.419, 7.592], [4.608, 0.813, 9.226], [1.974, 3.957, 12.126], [6.142, 1.338, 11.238], [8.884, 2.026, 6.262], [8.414, 7.812, 9.129], [9.402, 3.874, 8.171], [4.685, 5.792, 8.783], [0.396, 0.261, 6.137], [1.729, 3.453, 10.582], [7.034, 1.379, 15.586], [2.661, 4.949, 5.702], [9.754, 5.168, 9.076], [0.123, 4.007, 5.904], [8.525, 2.719, 11.171], [7.742, 3.201, 18.579], [3.524, 4.182, 12.421], [7.52, 7.588, 10.505], [7.172, 8.71, 6.585], [8.406, 4.238, 11.74], [3.478, 0.634, 11.562], [8.358, 9.813, 6.216], [4.127, 9.036, 6.091], [3.829, 6.07, 6.009], [2.122, 2.226, 5.709], [5.961, 7.721, 11.021], [4.937, 0.36, 10.801], [5.762, 9.239, 5.919], [9.684, 8.78, 9.448], [8.629, 6.51, 15.247], [7.466, 5.767, 16.663], [0.407, 4.678, 19.819], [3.872, 9.495, 22.053], [0.37, 5.614, 23.533], [2.119, 1.659, 23.156], [3.844, 8.734, 18.183], [7.367, 4.251, 22.063], [5.472, 5.675, 19.469], [2.12, 6.911, 23.161], [9.11, 5.661, 21.581], [7.372, 8.059, 23.588], [9.108, 0.411, 21.57], [0.37, 8.057, 23.584], [3.859, 9.685, 19.99], [0.37, 4.248, 22.058], [7.367, 9.788, 19.919], [7.318, 4.316, 19.772], [9.29, 2.685, 14.823], [5.623, 8.381, 21.772], [6.609, 7.688, 16.525], [2.119, 5.66, 21.578], [8.882, 10.099, 17.69], [0.289, 8.94, 17.786], [7.367, 2.806, 23.585], [7.369, 9.497, 22.053], [9.116, 3.135, 21.769], [7.434, 8.686, 18.098], [9.119, 8.381, 21.769], [0.369, 9.496, 22.054], [7.364, 0.364, 23.527], [9.202, 7.636, 17.902], [2.348, 1.436, 16.557], [0.42, 10.159, 19.556], [9.115, 1.66, 23.155], [5.618, 3.134, 21.772], [2.352, 0.929, 19.611], [5.621, 5.663, 21.579], [3.786, 4.655, 19.948], [0.508, 7.277, 19.619], [9.324, 6.193, 19.449], [4.068, 1.841, 19.774], [3.871, 0.361, 23.526], [2.121, 3.132, 21.766], [0.37, 2.804, 23.578], [5.545, 0.602, 19.517], [5.617, 0.412, 21.568], [3.87, 8.056, 23.583], [7.229, 6.933, 19.241], [2.12, 8.381, 21.769], [4.012, 7.119, 19.359], [5.621, 6.91, 23.166], [0.184, 0.728, 14.215], [2.122, 6.007, 19.401], [5.618, 1.657, 23.156], [4.223, 2.164, 16.633], [5.502, 9.72, 14.429], [0.362, 0.364, 23.526], [1.646, 9.584, 14.527], [9.272, 2.581, 18.633], [2.236, 6.296, 15.799], [3.002, 0.516, 14.893], [2.792, 8.034, 15.051], [0.978, 10.359, 16.538], [7.366, 5.614, 23.543], [9.118, 6.912, 23.165], [3.866, 2.804, 23.585], [3.87, 4.248, 22.06], [2.117, 0.409, 21.573], [1.549, 2.239, 18.395], [3.87, 5.614, 23.535], [2.111, 7.767, 17.636], [7.366, 3.13, 14.428], [3.774, 5.258, 15.165], [6.921, 4.289, 12.396], [5.12, 4.846, 13.256], [7.795, 1.277, 13.168], [7.051, 1.802, 19.114], [5.111, 1.061, 14.989], [7.165, 3.636, 17.135], [0.328, 3.755, 17.827], [8.593, 0.503, 14.802], [9.17, 5.081, 17.791], [2.94, 10.492, 17.948], [5.47, 5.441, 17.545], [1.08, 2.823, 15.827], [9.0, 0.661, 19.393], [6.359, 8.122, 14.4], [1.853, 5.17, 17.585], [4.969, 3.985, 16.174], [5.597, 9.738, 17.949], [1.735, 9.456, 12.541]]}, "structure_after_r2SCAN": {"cell_angstrom": [10.5, 10.5, 29.0], "elements": "O O Si O O O O Si O O O Si O O O Si O Si Si O O O O O O O Si O Si Si O O O Si O O Si O Si O Si O O O O Si O O Si O Si O O O O Si O O Si O O Si Si O O Si Si O Si Si O O O Hf O Hf O Hf Hf Hf Hf Hf O O O O O Hf O O O O O O O Hf O Hf O Hf O Hf O O Hf O Hf O Hf O O O Hf O O O O Hf O O O O O Hf O Hf Hf O O O Hf O Hf O O O O Hf O Hf O O O O Sc O O Sc O O Sc O Sc Sc O O O O Sc Sc O Sc O O", "tags": "01110110011110011111010011011001010100000110011000001100011110110000110111122212122222121112121122212221112212111122212212121121121111112222212111111111111111111111", "positions_angstrom": [[8.967, 6.445, 8.455], [10.131, 7.243, 13.074], [0.153, 5.7, 13.191], [5.054, 6.802, 10.008], [9.405, 0.626, 8.341], [9.411, 4.628, 13.0], [9.095, 5.124, 10.54], [9.169, 3.607, 6.586], [5.308, 5.463, 5.627], [0.895, 5.588, 14.643], [0.3, 8.327, 15.424], [9.561, 7.813, 14.494], [5.459, 9.299, 10.952], [7.286, 8.563, 8.219], [1.901, 3.538, 7.868], [0.422, 2.377, 14.364], [8.542, 0.173, 10.774], [2.054, 4.344, 9.241], [9.777, 10.375, 9.754], [2.747, 9.419, 9.889], [4.008, 9.13, 7.708], [3.631, 4.738, 9.416], [6.119, 5.39, 8.06], [0.86, 5.498, 9.128], [1.232, 2.965, 13.092], [6.663, 5.067, 14.958], [3.455, 10.267, 8.703], [5.444, 3.047, 14.206], [2.104, 10.223, 11.152], [6.698, 5.622, 6.508], [3.082, 10.198, 5.546], [0.684, 0.288, 10.496], [2.336, 0.606, 7.879], [7.77, 1.362, 11.526], [7.866, 4.524, 6.161], [1.276, 5.391, 12.089], [9.377, 0.523, 6.714], [7.292, 7.122, 6.152], [1.704, 3.716, 6.265], [3.676, 7.601, 5.412], [1.979, 0.696, 6.285], [5.858, 7.143, 12.548], [8.485, 9.021, 14.293], [3.804, 6.419, 7.592], [4.608, 0.813, 9.226], [2.047, 3.94, 12.053], [6.162, 1.324, 11.249], [8.884, 2.026, 6.262], [8.414, 7.812, 9.129], [9.402, 3.874, 8.171], [4.685, 5.792, 8.783], [0.396, 0.261, 6.137], [1.769, 3.407, 10.537], [7.155, 1.484, 15.534], [2.661, 4.949, 5.702], [9.754, 5.168, 9.076], [0.123, 4.007, 5.904], [8.546, 2.727, 11.095], [7.937, 3.296, 18.471], [3.588, 4.185, 12.37], [7.529, 7.591, 10.508], [7.172, 8.71, 6.585], [8.466, 4.233, 11.697], [3.482, 0.629, 11.539], [8.358, 9.813, 6.216], [4.127, 9.036, 6.091], [3.829, 6.07, 6.009], [2.122, 2.226, 5.709], [5.968, 7.727, 10.998], [4.949, 0.36, 10.788], [5.762, 9.239, 5.919], [9.688, 8.774, 9.442], [8.774, 6.586, 15.135], [7.615, 5.822, 16.528], [0.616, 4.774, 19.661], [4.083, 9.611, 21.886], [0.581, 5.729, 23.366], [2.33, 1.774, 22.989], [4.059, 8.81, 17.993], [7.578, 4.367, 21.896], [5.655, 5.798, 19.315], [2.331, 7.026, 22.994], [9.321, 5.777, 21.414], [7.583, 8.174, 23.421], [9.318, 0.526, 21.403], [0.58, 8.172, 23.417], [4.072, 9.76, 19.822], [0.58, 4.363, 21.891], [7.575, 9.882, 19.75], [7.551, 4.428, 19.647], [9.408, 2.698, 14.836], [5.833, 8.496, 21.605], [6.759, 7.747, 16.406], [2.33, 5.776, 21.411], [9.076, 10.178, 17.51], [0.486, 8.981, 17.671], [7.578, 2.922, 23.418], [7.58, 9.612, 21.886], [9.327, 3.25, 21.602], [7.626, 8.765, 17.943], [9.33, 8.496, 21.602], [0.579, 9.612, 21.888], [7.575, 0.48, 23.36], [9.39, 7.712, 17.773], [2.522, 1.498, 16.413], [0.611, 10.222, 19.428], [9.326, 1.776, 22.988], [5.829, 3.25, 21.605], [2.555, 0.996, 19.439], [5.832, 5.778, 21.412], [3.99, 4.759, 19.795], [0.702, 7.363, 19.471], [9.516, 6.265, 19.289], [4.259, 1.918, 19.63], [4.082, 0.477, 23.359], [2.332, 3.247, 21.599], [0.581, 2.92, 23.412], [5.736, 0.695, 19.346], [5.828, 0.527, 21.401], [4.081, 8.171, 23.416], [7.417, 7.027, 19.09], [2.331, 8.497, 21.602], [4.219, 7.23, 19.221], [5.832, 7.026, 22.999], [0.297, 0.752, 14.183], [2.326, 6.111, 19.23], [5.828, 1.772, 22.989], [4.388, 2.223, 16.525], [5.706, 9.781, 14.349], [0.572, 0.479, 23.359], [1.81, 9.626, 14.456], [9.463, 2.673, 18.497], [2.39, 6.355, 15.66], [3.166, 0.576, 14.762], [3.006, 8.113, 15.004], [1.186, 10.396, 16.448], [7.577, 5.73, 23.376], [9.329, 7.027, 22.998], [4.077, 2.919, 23.418], [4.081, 4.363, 21.893], [2.328, 0.524, 21.406], [1.715, 2.302, 18.263], [4.08, 5.729, 23.368], [2.31, 7.818, 17.536], [7.506, 3.191, 14.31], [3.927, 5.326, 15.038], [6.996, 4.314, 12.35], [5.187, 4.905, 13.169], [7.887, 1.336, 13.128], [7.257, 1.905, 19.026], [5.276, 1.12, 14.876], [7.303, 3.729, 17.059], [0.517, 3.83, 17.659], [8.704, 0.56, 14.776], [9.362, 5.152, 17.638], [3.185, 10.573, 17.78], [5.614, 5.543, 17.404], [1.233, 2.887, 15.725], [9.2, 0.749, 19.22], [6.527, 8.164, 14.295], [2.059, 5.238, 17.433], [5.121, 4.042, 16.075], [5.81, 9.831, 17.779], [1.766, 9.429, 12.498]]}, "run_times": ["melt and quench of 2 cells with the learned potential PET-MAD, 64 runs (164 atoms): 3,988 to 5,623 s each on 4 vCPUs (AMD EPYC).", "r²SCAN relaxation, 127 runs (164 atoms): 100 to 1,087 s each on 16 vCPUs (AMD EPYC, Intel Xeon).", "HSE06 single point, 4 runs (164 atoms): 388 to 533 s each on 16 vCPUs (AMD EPYC)."]}